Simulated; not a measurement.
{"material": "amorphous Ge₂₅Si₂₂Se₅₃", "family": "selector and phase-change alloys", "design": {"base": "Se", "second": "Ge", "second_percent": 25, "third": "Si", "third_percent": 22, "fourth": null, "fourth_percent": 0}, "nominal_atomic_percent": {"Ge": 25.0, "Se": 53.0, "Si": 22.0}, "method": "One cell of this glass, which learned potentials quenched from the melt and DFT then relaxed. One cell's values scatter about the glass's. The melts were cooled under a load, which was chosen to bring six trial glasses near their measured densities. So fast a quench leaves more disorder than a real glass has, and the composition may really crystallise or unmix. VASP then calculated the cells in r²SCAN+rVV10 at one k-point, without spin. A cell counts as relaxed if no force is over 0.15 eV/Å. A learned potential proposes how the ions follow a strain or a field, and directions in which it slides are pinned. That can leave one cell's modulus a fifth too high. The moduli are Voigt's averages, an upper bound. Neighbours are counted within 0.4 Å of the sum of their covalent radii but not across four-membered rings, and their means are over the atoms. The mean bond length averages each kind of bond's median. The formation energy is from the elements' crystals and molecules, whose runs had their own cutoff and k-meshes, with no correction. The electrons' responses are plain r²SCAN's. The spectrum is of independent electrons on a finer mesh, with the empty bands raised by HSE06's shift. Tauc's line is fitted where α is 100,000 to 400,000 per cm. The index is at 1550 nm, from that spectrum alone. The index leaves out the defects' absorption, below the Tauc gap or under 0.25 eV in r²SCAN. A nearly gapless cell's index can be a fifth from the others'.", "check_against_measurements": {"summary": "Against measurements on chalcogenide films and glasses, this method's mean error, and its root-mean-square error in a change, were: density 3% low and 4% (32 cases, and 1 with no value); Young's modulus 14% low and 20% (32 cases); index 7% high and 11% (18 cases); dielectric constant κ 4% high and 24% (8 cases, and 2 with no value); Tauc gap 22% low and 29% (27 cases). Over amorphous materials of all sorts, they were 1% high and 2% for 50 bond lengths, and 1% high and 13% for 53 coordination numbers. Between like materials the Tauc gap did no better than predicting no change. There were too few cases to judge dielectric constant κ. No formation energy or thermal conductivity was compared.", "properties": {"density": {"bar": "met", "least_change_taken_as_resolved": "10%"}, "Young's modulus": {"bar": "missed, with an error in a change of 20%, against a bar of 13% and 44% for predicting no change", "least_change_taken_as_resolved": "22%"}, "refractive index": {"bar": "missed, with an error in a change of 11%, against a bar of 3.5% and 22% for predicting no change", "least_change_taken_as_resolved": "13%"}, "mean bond length": {"bar": "missed, with an error in a change of 2.7% among films, against a bar of 2% and 22% for predicting no change", "least_change_taken_as_resolved": "4%"}, "mean coordination number": {"bar": "missed, with an error in a change of 13% (15% among films), against a bar of 10% and 69% for predicting no change", "least_change_taken_as_resolved": "17%"}}, "failed": {"Tauc gap, between like materials": "an error in a change of 29%, against a bar of 9% and 24% for predicting no change"}}, "atoms_in_the_cell": {"Ge": 25, "Se": 53, "Si": 22}, "density_g_per_cm3": 4.045, "youngs_modulus_gpa": 27.613, "mean_coordination": 2.92, "mean_bond_length_angstrom": 2.397, "formation_energy_ev_per_atom": -0.242, "static_dielectric_constant": 11.91, "refractive_index": 2.811, "tauc_gap_ev": 1.423, "bulk_modulus_gpa": 18.388, "shear_modulus_gpa": 11.048, "electronic_dielectric_constant": 7.576, "hse06_gap_between_levels_at_gamma_ev": 1.093, "failures": [], "structure_from_the_learned_potential": {"cubic_cell_side_angstrom": 13.983, "positions_angstrom": {"Ge": [[13.389, 1.594, 12.213], [11.768, 0.391, 1.857], [13.402, 11.498, 9.209], [8.046, 5.079, 6.829], [5.735, 5.07, 10.355], [11.754, 5.401, 7.955], [11.65, 3.854, 9.918], [13.56, 0.046, 8.609], [8.7, 9.724, 12.487], [7.84, 4.2, 9.319], [8.031, 13.727, 10.824], [9.4, 6.735, 11.208], [5.697, 6.437, 12.46], [9.49, 4.238, 11.12], [0.67, 13.845, 13.786], [12.169, 1.432, 10.071], [8.518, 7.771, 2.693], [10.311, 13.711, 9.734], [10.163, 9.541, 10.166], [1.477, 5.575, 11.514], [0.914, 13.741, 3.622], [11.54, 6.799, 12.486], [1.572, 3.097, 11.845], [10.128, 8.171, 6.012], [13.063, 5.568, 11.043]], "Se": [[11.601, 9.87, 6.778], [8.329, 5.45, 3.774], [1.635, 2.995, 4.349], [5.436, 4.915, 0.275], [12.544, 8.998, 12.547], [7.792, 1.095, 5.549], [10.103, 3.69, 6.329], [5.844, 12.982, 7.937], [8.402, 10.482, 8.647], [1.013, 3.995, 7.882], [3.032, 8.857, 3.74], [11.596, 6.933, 4.605], [7.756, 1.782, 9.094], [5.623, 2.537, 2.838], [1.711, 8.899, 9.328], [4.249, 13.107, 11.697], [6.144, 1.381, 13.267], [3.558, 9.888, 13.19], [11.92, 3.659, 3.266], [10.523, 13.364, 7.296], [1.599, 11.852, 2.073], [2.596, 2.576, 13.965], [4.686, 2.549, 7.1], [3.071, 10.961, 6.77], [0.688, 11.994, 11.335], [6.236, 8.471, 5.949], [7.756, 13.811, 2.209], [9.505, 0.445, 12.775], [11.257, 6.619, 0.873], [7.0, 11.384, 12.994], [4.092, 5.689, 4.691], [8.823, 3.377, 1.004], [12.786, 7.209, 9.337], [9.624, 6.767, 7.888], [8.617, 11.286, 5.005], [12.45, 12.493, 0.166], [11.99, 3.116, 13.534], [0.714, 6.047, 2.832], [6.11, 7.928, 2.179], [5.326, 9.929, 9.857], [2.078, 0.526, 9.241], [13.344, 0.928, 6.375], [11.412, 11.796, 10.716], [4.273, 3.178, 10.876], [2.027, 6.715, 13.553], [9.69, 10.185, 0.67], [12.89, 9.344, 2.386], [12.49, 12.716, 3.767], [4.673, 13.042, 4.215], [7.866, 7.373, 13.102], [0.099, 1.346, 1.8], [0.947, 7.311, 6.328], [4.472, 6.346, 8.772]], "Si": [[7.152, 1.833, 1.274], [4.649, 3.093, 13.145], [13.851, 4.474, 4.245], [6.362, 0.614, 3.844], [2.597, 12.443, 10.302], [2.909, 7.149, 10.238], [4.12, 12.976, 6.446], [6.438, 1.113, 7.363], [9.784, 2.689, 12.988], [13.713, 5.368, 6.448], [1.189, 2.237, 6.429], [5.073, 10.977, 11.88], [10.425, 4.972, 4.462], [3.665, 7.769, 12.372], [9.768, 11.241, 7.006], [13.377, 11.522, 2.029], [3.264, 10.566, 9.048], [11.57, 8.858, 0.606], [5.01, 7.73, 4.136], [2.149, 6.881, 4.415], [8.182, 9.013, 4.84], [3.024, 0.972, 7.139]]}}, "structure_relaxed_by_dft": {"cubic_cell_side_angstrom": 13.955, "positions_angstrom": {"Ge": [[13.415, 1.506, 12.17], [11.748, 0.36, 1.866], [13.449, 11.461, 9.135], [7.943, 4.992, 6.762], [5.633, 5.049, 10.404], [11.706, 5.363, 7.922], [11.595, 3.844, 9.891], [13.512, 0.034, 8.521], [8.769, 9.701, 12.419], [7.785, 4.179, 9.335], [8.013, 13.608, 10.859], [9.265, 6.718, 11.156], [5.652, 6.438, 12.504], [9.443, 4.187, 11.146], [0.784, 13.782, 13.813], [12.158, 1.431, 10.028], [8.531, 7.785, 2.627], [10.295, 13.652, 9.706], [10.229, 9.459, 9.707], [1.452, 5.656, 11.51], [0.95, 13.688, 3.643], [11.429, 6.791, 12.406], [1.642, 3.176, 11.867], [10.021, 8.14, 5.985], [13.009, 5.563, 11.02]], "Se": [[11.441, 9.815, 6.984], [8.304, 5.456, 3.81], [1.683, 3.047, 4.317], [5.339, 4.911, 0.347], [12.472, 8.981, 12.465], [7.779, 1.09, 5.533], [10.078, 3.675, 6.346], [5.815, 12.949, 7.934], [8.28, 10.615, 8.618], [1.023, 3.955, 7.9], [2.986, 8.864, 3.739], [11.591, 6.926, 4.638], [7.827, 1.753, 9.08], [5.639, 2.519, 2.821], [1.664, 8.906, 9.32], [4.232, 13.121, 11.698], [6.181, 1.403, 13.21], [3.612, 9.926, 13.262], [11.887, 3.636, 3.272], [10.498, 13.404, 7.254], [1.687, 11.84, 2.036], [2.573, 2.582, 0.087], [4.695, 2.545, 7.119], [3.007, 10.965, 6.771], [0.653, 12.044, 11.308], [6.228, 8.493, 5.941], [7.743, 13.74, 2.198], [9.505, 0.353, 12.808], [11.214, 6.6, 0.835], [7.045, 11.417, 12.955], [4.104, 5.703, 4.653], [8.874, 3.331, 1.004], [12.741, 7.189, 9.269], [9.514, 6.726, 7.844], [8.682, 11.276, 4.888], [12.48, 12.486, 0.121], [12.035, 3.026, 13.532], [0.682, 6.049, 2.828], [6.103, 7.973, 2.166], [5.268, 9.901, 9.879], [2.046, 0.568, 9.208], [13.32, 0.977, 6.293], [11.387, 11.645, 10.56], [4.176, 3.062, 10.929], [1.966, 6.798, 13.57], [9.689, 10.198, 0.702], [13.005, 9.284, 2.267], [12.534, 12.609, 3.763], [4.703, 12.948, 4.198], [7.828, 7.311, 13.135], [0.094, 1.339, 1.839], [0.964, 7.248, 6.348], [4.395, 6.318, 8.778]], "Si": [[7.186, 1.815, 1.267], [4.625, 3.057, 13.206], [13.814, 4.464, 4.238], [6.353, 0.58, 3.831], [2.584, 12.472, 10.293], [2.918, 7.223, 10.271], [4.115, 12.943, 6.423], [6.457, 1.103, 7.379], [9.815, 2.608, 12.959], [13.683, 5.315, 6.458], [1.22, 2.252, 6.382], [5.089, 11.001, 11.893], [10.397, 4.968, 4.466], [3.651, 7.816, 12.418], [9.654, 11.309, 6.971], [13.427, 11.482, 1.978], [3.225, 10.574, 9.051], [11.545, 8.845, 0.576], [4.992, 7.769, 4.115], [2.14, 6.863, 4.403], [8.137, 9.024, 4.759], [3.037, 0.969, 7.1]]}}, "run_times": ["melt and quench on a learned NEP in LAMMPS, and an anneal on PET-MAD-S 1.6, 6 runs (100 atoms): 1,293 to 1,314 s each on 4 vCPUs (AMD EPYC).", "r²SCAN+rVV10 relaxation in VASP, 6 runs (100 atoms): 373 to 1,032 s each on 16 vCPUs (AMD EPYC, Intel Xeon).", "r²SCAN response to a field in VASP, 4 runs (100 atoms): 1,431 to 2,689 s each on 16 vCPUs (AMD EPYC, Intel Xeon).", "r²SCAN+rVV10 force constants in VASP, 4 runs (100 atoms): 427 to 772 s each on 16 vCPUs (AMD EPYC, Intel Xeon).", "r²SCAN+rVV10 elastic constants in VASP, 6 runs (100 atoms): 618 to 1,807 s each on 16 vCPUs (AMD EPYC, Intel Xeon).", "HSE06 levels in VASP, 4 runs (100 atoms): 122 to 213 s each on 16 vCPUs (AMD EPYC, Intel Xeon).", "r²SCAN optical spectrum in VASP, 4 runs (100 atoms): 385 to 719 s each on 16 vCPUs (AMD EPYC, Intel Xeon)."]}